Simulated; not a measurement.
{"formula": "V8CrMn2", "space_group": "C2/m", "property": "orbital make-up of the electronic states", "method": {"name": "r²SCAN, with Löwdin's projections of the states", "program": "our DFT code", "known_error": "In our tests on 61 crystals, our DFT code and VASP agreed within 0.05 eV on a centre and 1 point on a share nine times in ten, but another choice of orbitals often changes a share by 10 to 60% of itself, and typically moves a centre by 0.1 eV, or by 0.3 for an early metal's d and 0.7 for a metal's p."}, "notes": ["Our DFT code projects the states on free atoms' orbitals, made orthogonal by Löwdin's method, and our own script averages over energy, so counts and shares are approximate.", "A shell's centre is the mean energy of the middle 80% of its filled states, over all its element's atoms, and its marks are the means around their 10% and 90% points. Its count includes its share of the bonds, so a formally empty shell has one too.", "Energies are from the Fermi level, and states are counted down to −12 eV, or −17 for V 3d and Cr 3d. A shell may have gaps between its marks, so its centre is a mean and needn't be a level. Weight in a distant band can pull a mark far out, and the centre too.", "Densities of states are of both spins, and are converged to about 5%, except beside narrow peaks and in dips. Those at the Fermi level are averaged over about 0.1 eV, so beside a steep edge they take in its tail.", "The rest of the states lies in shells that aren't named, such as most elements' outer s, or in no orbital, as between the atoms. Most metals' empty p shells aren't projected on, so their neighbours' counts and shares take in part of that weight.", "The remaining notes are on the crystal's structure and ground state.", "r²SCAN puts the magnetic metals Cr, Fe and Co too low in energy beside many of their compounds, so one that has been made can seem unstable, most of all where that element is among its competing phases.", "r²SCAN can give a metal moments that are too large, or that the real one lacks, and can choose the wrong order."], "values": {"filled_shells": {"V 3d": {"electrons_per_atom": 4.0, "centre_eV": -1.49, "lower_mark_eV": -3.2, "upper_mark_eV": -0.3}, "Cr 3d": {"electrons_per_atom": 5.3, "centre_eV": -1.56, "lower_mark_eV": -3.0, "upper_mark_eV": -0.5}, "Mn 3d": {"electrons_per_atom": 5.8, "centre_eV": -2.35, "lower_mark_eV": -3.6, "upper_mark_eV": -0.7}}, "states_at_the_fermi_level_per_eV_per_atom": 1.06, "mean_states_per_eV_per_atom_in_ranges_from_the_fermi_level": {"−1.5 to 0 eV": 1.58, "−0.3 to 0 eV": 1.32, "0 to 0.3 eV": 0.78, "0 to 1.5 eV": 0.8}, "shares_at_the_fermi_level_percent": {"V 3d": 69, "Mn 3d": 10, "Cr 3d": 7, "the rest": 14}, "states_at_the_fermi_level_per_eV_per_atom_of_its_element": {"V 3d": 1.01, "Cr 3d": 0.81, "Mn 3d": 0.56}}, "structure": {"cell": {"a": 14.989, "b": 2.952, "c": 6.655, "beta": 106.16}, "sites": [["V", "4i", 0.0914, 0, 0.4566], ["V", "4i", 0.183, 0, 0.9089], ["V", "4i", 0.3671, 0, 0.821], ["V", "4i", 0.4551, 0, 0.2668], ["Cr", "2a", 0, 0, 0], ["Mn", "4i", 0.2724, 0, 0.3636]], "relaxed_in": "r²SCAN", "starting_structure": "a calculated one from the Alexandria database"}, "ground_state": {"method": "r²SCAN", "program": "our DFT code", "energy_above_hull_meV_per_atom": 48, "magnetic_order": "antiferromagnetic"}, "notes_on_the_results": {"notes": ["Within 1.5 eV of the Fermi level the density of states, per eV and atom and averaged over about 0.1 eV, is highest (1.73) at −1.05 eV. Within 1.5 eV of the Fermi level it is lowest (0.43) at +0.60 eV."]}, "run_times": {"this_property": ["Our DFT code, r²SCAN single point with density of states (11 atoms, 864 k-points, 5,819-point k-mesh for the density of states, spin-polarised): 7.7 min on 16 vCPUs (AMD EPYC)."]}}